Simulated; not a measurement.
{"formula": "Ca3Pd8Bi", "space_group": "R3m", "property": "orbital make-up of the electronic states", "method": {"name": "r²SCAN, with Löwdin's projections of the states", "program": "our DFT code", "known_error": "In our tests on 61 crystals, our DFT code and VASP agreed within 0.05 eV on a centre and 1 point on a share nine times in ten, but another choice of orbitals often changes a share by 10 to 60% of itself, and typically moves a centre by 0.1 eV, or by 0.3 for an early metal's d and 0.7 for a metal's p."}, "notes": ["Our DFT code projects the states on free atoms' orbitals, made orthogonal by Löwdin's method, and our own script averages over energy, so counts and shares are approximate.", "A shell's centre is the mean energy of the middle 80% of its filled states, over all its element's atoms, and its marks are the means around their 10% and 90% points. Its count includes its share of the bonds, so a formally empty shell has one too.", "Energies are from the Fermi level, and states are counted down to −12 eV, or −17 for Bi 6s and Bi 6p. A shell may have gaps between its marks, so its centre is a mean and needn't be a level. Weight in a distant band can pull a mark far out, and the centre too.", "Densities of states are of both spins, and are converged to about 5%, except beside narrow peaks and in dips. Those at the Fermi level are averaged over about 0.1 eV, so beside a steep edge they take in its tail.", "The rest of the states lies in shells that aren't named, such as most elements' outer s, or in no orbital, as between the atoms. Most metals' empty p shells aren't projected on, so their neighbours' counts and shares take in part of that weight.", "The empty d shell of Ca is projected on for the shares, and not for the counts.", "The d shell of Ca is wide enough to take in part of the neighbours' states, so its weight at the Fermi level can be too high.", "These states are calculated without spin–orbit coupling, which would split Bi 6p."], "values": {"filled_shells": {"Pd 4d": {"electrons_per_atom": 9.5, "centre_eV": -2.74, "lower_mark_eV": -4.3, "upper_mark_eV": -1.2}, "Bi 6s": {"electrons_per_atom": 1.9, "centre_eV": -11.1, "lower_mark_eV": -11.8, "upper_mark_eV": -3.7}, "Bi 6p": {"electrons_per_atom": 3.4, "centre_eV": -3.5, "lower_mark_eV": -5.2, "upper_mark_eV": -0.4}}, "states_at_the_fermi_level_per_eV_per_atom": 0.63, "mean_states_per_eV_per_atom_in_ranges_from_the_fermi_level": {"−1.5 to 0 eV": 0.81, "−0.3 to 0 eV": 0.62, "0 to 0.3 eV": 0.64, "0 to 1.5 eV": 0.39}, "shares_at_the_fermi_level_percent": {"Pd 4d": 61, "Bi 6p": 13, "Ca 3d": 8, "the rest": 17}, "states_at_the_fermi_level_per_eV_per_atom_of_its_element": {"Ca 3d": 0.2, "Pd 4d": 0.58, "Bi 6s": 0.03, "Bi 6p": 0.99}}, "structure": {"cell": {"a": 5.435, "c": 26.517}, "sites": [["Ca", "3a", 0, 0, 0], ["Ca", "3a", 0, 0, 0.1286], ["Ca", "3a", 0, 0, 0.5104], ["Pd", "3a", 0, 0, 0.3145], ["Pd", "3a", 0, 0, 0.815], ["Pd", "9b", 0.1655, 0.8345, 0.3998], ["Pd", "9b", 0.1664, 0.8336, 0.8978], ["Bi", "3a", 0, 0, 0.6386]], "relaxed_in": "r²SCAN", "starting_structure": "a calculated one from the Alexandria database"}, "ground_state": {"method": "r²SCAN", "program": "our DFT code", "energy_above_hull_meV_per_atom": 31, "magnetic_order": "none"}, "notes_on_the_results": {"notes": ["Within 1.5 eV of the Fermi level the density of states, per eV and atom and averaged over about 0.1 eV, is highest (2.00) at the lower end of that range. Within 1.5 eV of the Fermi level it is lowest (0.26) at +0.95 eV."]}, "run_times": {"this_property": ["Our DFT code, r²SCAN single point with density of states, 2 runs (12 atoms, 8×8×8 k-mesh, 14×14×14 k-mesh for the density of states): 84 s to 1.7 min each on 16 vCPUs.", "Of these, the runs added for the analysis of the shells (methods run: r²SCAN) used 27 vCPU-minutes.", "Of these, the runs added for the analysis of the Fermi level (methods run: r²SCAN) used 22 vCPU-minutes.", "A calculation may also rest on runs that weren't added for it."]}}